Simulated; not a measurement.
{"formula": "Y3ScO6", "space_group": "Ia-3", "property": "point defect", "of": {"defect": "Pm on Y's site"}, "method": {"name": "r²SCAN supercell at one k-point, searched from several starting structures in PBEsol, corrected for its size, and set against HSE06's band edges, with the 4f electrons of Pm held in the core, as many as Pm³⁺ has", "program": "VASP 6.6.1, with our DFT code for the band edges and the permittivity, and pydefect 0.10.1 for the correction", "known_error": "This sort of defect wasn't checked systematically, but donors' levels deeper than 0.1 eV were 0.4 eV from measured ones on average, and anion vacancies' 0.6 eV; any level at which the 4f shell of Pm gains or loses an electron is missing, and so is any charge that needs one; formation energies were 0.5 eV off for Schottky and Frenkel pairs, nearly all in halides, and a like calculation of neutral oxygen vacancies was 0.8 eV off."}, "notes": ["The remaining notes are on the crystal's structure and ground state.", "The gap in r²SCAN is typically 20 to 30% too narrow, by our tests."], "caution": "Some of these results are doubtful; see the notes after them.", "structure": {"cell": {"a": 10.421}, "sites": [["Y", "24d", 0.2856, 0, 0.25], ["Sc", "8a", 0, 0, 0], ["O", "48e", 0.0921, 0.1357, 0.6277]], "relaxed_in": "r²SCAN", "starting_structure": "an ordered model of a disordered alloy, made by putting other elements into a structure from the Materials Project or the Crystallography Open Database and relaxing it with the learned potential PET-OMat"}, "values": {"host_band_gap_eV": 5.37, "stable_charges": [0, -1, -2], "transition_levels": [{"charges": "0/-1", "above_valence_band_eV": 5.04, "below_conduction_band_eV": 0.33}, {"charges": "-1/-2", "above_valence_band_eV": 5.21, "below_conduction_band_eV": 0.15}], "formation_energy_with_fermi_level_at_valence_band_top_eV": {"0": 0.36, "-1": 5.4, "-2": 10.61}, "formation_energy_with_fermi_level_in_mid_gap_eV": 0.36, "growth_for_these_energies": {"favours_the_defect": "most", "chemical_potentials_from_elements_at_0_K_eV": {"Pm": -7.74, "Y": -8.03}, "in_equilibrium_with": ["the phases into which the crystal would decompose, in its place", "solid Sc₂O₃ from the Materials Project", "solid Y₂O₃ from the Materials Project", "solid PmScO₃ (structure by analogy)"]}, "unpaired_electrons_outside_4f_shells": {"0": 0, "-1": 1, "-2": 0}}, "ground_state": {"method": "r²SCAN", "program": "our DFT code", "energy_above_hull_meV_per_atom": 29, "magnetic_order": "none"}, "notes_on_the_results": {"notes": ["Charges from +2 to −2 were calculated, in a supercell of 80 atoms whose images lie 10.4 Å apart. There, at one mean-value k-point, away from Γ, VASP relaxed 17 defect structures with PBEsol, and then, with r²SCAN, the best at each charge that the defect held. A relaxation stops, often at its first step in the second functional, once it is predicted to gain under 4 meV more in the first or 8 meV in the second, and that gain is counted. One that runs out of steps may have up to 50 meV left. The size correction (after Kumagai and Oba) uses a static permittivity of 14.5.", "Aligned by the mean electrostatic potential, HSE06's valence-band top lies 0.73 eV below r²SCAN's, and its conduction-band bottom 0.30 eV above r²SCAN's, whose gap is 4.34 eV with the supercell's settings. Unless it is said below, a deep level stays put while those edges move, so its depth changes by that edge's shift.", "At a charge of 0, it has 6 O at 2.30 to 2.35 Å, where Y had 6 O at 2.25 to 2.29 Å. At a charge of −1, with one unpaired electron and 54% of the atoms' spin on one Pm and four Y, it has 6 O at 2.30 to 2.40 Å, where Y had 6 O at 2.25 to 2.29 Å. At a charge of −2, it has 6 O at 2.29 to 2.44 Å, where Y had 6 O at 2.25 to 2.29 Å. At a charge of +1 the defect has the localised hole. 56% of its orbital is on one O, with 16% on another O nearby. The first O's bond to Sc, of 2.18 Å, lengthens by 0.12 Å, its 2 bonds to Y, of 2.26 Å, lengthen by between 0.05 and 0.12 Å, and its bond to Pm, of 2.35 Å, lengthens by 0.12 Å.", "At a charge of +2 it or the atoms near it can rearrange, but the best such structure that was found misses being stable by 0.09 eV where it comes nearest: it has 6 O at 2.25 to 2.33 Å, where Y had 6 O at 2.25 to 2.29 Å, and 2 O atoms have moved 0.8 to 0.9 Å off their sites, and two O have formed a bond of 1.52 Å.", "These energies put the crystal 24 meV per atom above its competing phases of other formulas, which is within the functional's error, so it is taken as level with them, which narrows the chemical potentials' range or fixes them.", "The following capture's numbers are only for information, and aren't settled, since the energy of one of its two charges isn't. At a charge of +1 the defect can capture an electron from the conduction-band bottom, which frees 4.82 eV. The atoms then move, by 2.1 amu^½ Å in mass-weighted distance, and give 0.91 eV to phonons, so the emission peaks at 3.91 eV. Of that relaxation, 0.31 eV is the correction for the cell's size, mostly for the ions' polarisation beyond it. The motion and its forces are only those within the cell. By the forces that set off that motion, the phonons' mean energy is 52 meV, and so the Huang–Rhys factor is 18. That makes the band 0.51 eV wide at half its height in the cold, and 0.58 eV at 300 K. The two states' parabolas cross 4.2 eV up, which is the classical barrier to capture without light. Any error in HSE06's gap passes into these energies.", "The 4f electrons of Pm are held in the core, so any band edge, level or trapping that they would bring is left out. That near the conduction-band bottom, and at so high a charge, (−1/−2) may not lie in the gap at all, given the error of the correction for the cell's size.", "A hole traps itself beside it by 0.55 eV, and in the perfect crystal by 0.50 eV, so the defect hardly binds it, and the energy and levels at a charge of +1 aren't counted.", "These numbers aren't settled, and are only for information. With the Fermi level at the valence-band top, the formation energy came out at −0.10 eV at a charge of +2 and −0.19 eV at +1. A localised carrier's energy is from an orbital of the distorted cell without it, and moves with its band edge from r²SCAN to HSE06. Counted from the valence-band top, the runs put the level (+1/0) at 0.55 eV.", "O₂ is taken as no richer than at 1000 K and 1 bar, and all else is at 0 K. With the Fermi level less than 0.06 eV below the conduction-band bottom its energy is below zero, so it would form until it had pushed the Fermi level back.", "The level (−1/−2) lies inside r²SCAN's own conduction band, and would leave the gap if it moved with that edge to HSE06's. The charge −1 is stable by only 0.09 eV, which is within this method's error, so it may not be stable at all. An electron that might trap itself beside it wasn't sought. Only the nearest neighbours are listed, so longer bonds may be left out. HSE06 often makes so wide a gap too narrow, by a few tenths of an eV or, in the widest, by over 2 eV, so levels may lie further from one edge or both than is given, and one just inside the true gap may be missed. The edges' error also passes into the formation energies of charged states, and of those with a shallow or localised carrier.", "The remaining notes are on the crystal's structure and ground state.", "The crystal lies 29 meV per atom above another structure of this formula, one built by analogy with a form of Ho₃ScO₆, in space group R-3."]}, "run_times": {"this_property": ["Our DFT code, r²SCAN single point (40 atoms, 3×3×3 k-mesh): 14 s on 4 vCPUs (Intel Xeon).", "Our DFT code, HSE06 single point with band energies (40 atoms, 2×2×2 k-mesh, bands at 1 k-point): 62 s on 16 vCPUs (AMD EPYC).", "Our DFT code, r²SCAN single point with band energies (40 atoms, 32 k-points, bands at 4 k-points): 19 s on 4 vCPUs (Intel Xeon).", "Our DFT code, r²SCAN DFPT Γ-point phonons, permittivity and Born charges with their ground state (40 atoms, 3×3×3 k-mesh, further k-points of its own for the field's response): 97 s on 16 vCPUs (AMD EPYC).", "pydefect, finite-size charge corrections, 21 runs: 2 to 3 s each on 4 vCPUs (Intel Xeon), summing to 45 s.", "Its runs, timed or not, include those on the perfect crystal, and any on an element, but not those behind its hull of competing phases."]}}